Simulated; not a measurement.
{"formula": "InAl2P3", "space_group": "Cc", "property": "point defect", "of": {"defect": "Al on In's site"}, "method": {"name": "HSE06 supercell at one k-point, with the atoms held where r²SCAN left them after a search in PBEsol, and corrected for its size", "program": "VASP 6.6.1, with our DFT code for the band gap and the permittivities, and pydefect 0.10.1 for the correction", "known_error": "This sort of defect wasn't checked systematically, but donors' levels deeper than 0.1 eV were 0.3 eV from measured ones on average, and anion vacancies' 0.5 eV."}, "notes": ["Charges from +2 to −2 were calculated, in a supercell of 48 atoms whose images lie 10.5 Å apart. There, at one mean-value k-point, away from Γ, VASP relaxed 17 defect structures with PBEsol, and then, with r²SCAN, the best at each charge that the defect held. A relaxation stops, often at its first step in the second functional, once it is predicted to gain under 4 meV more in the first or 8 meV in the second, and that gain is counted. One that runs out of steps may have up to 50 meV left. The size correction (after Kumagai and Oba) uses a static permittivity of 10.4 to 10.5 by axis.", "VASP then ran HSE06 on one of the defect's structures and on the perfect cell, with the atoms held. Those are the states that were stable in r²SCAN or might become so, and the hybrid hasn't tested any other charge. The valence-band top is the perfect cell's highest level, moved by r²SCAN's step from its k-point to the true top, and the gap of 2.3 eV is HSE06's by our DFT code.", "An electron that might trap itself beside it wasn't sought. Only the nearest neighbours are listed, so longer bonds may be left out.", "The remaining notes are on the crystal's structure and ground state.", "The gap in r²SCAN is typically 20 to 30% too narrow, by our tests."], "values": {"host_band_gap_eV": 2.32, "stable_charges": [0], "transition_levels": []}, "structure": {"cell": {"a": 6.87, "b": 11.917, "c": 6.865, "beta": 109.34}, "sites": [["In", "4a", 0, 0.0863, 0], ["Al", "4a", 0.0002, 0.4172, 1], ["Al", "4a", 0.0007, 0.2535, 0.5006], ["P", "4a", 0.1067, 0.4179, 0.3672], ["P", "4a", 0.1331, 0.2609, 0.869], ["P", "4a", 0.137, 0.093, 0.3906]], "relaxed_in": "r²SCAN", "starting_structure": "a calculated one from the Alexandria database"}, "ground_state": {"method": "r²SCAN", "program": "our DFT code", "energy_above_hull_meV_per_atom": 3, "magnetic_order": "none"}, "notes_on_the_results": {"notes": ["The defect is neutral at every Fermi level, with no level found in the gap. No positive state was found to be stable in the gap. No negative state was found to be stable in the gap.", "Counting from the valence-band top, the study from r²SCAN's energies, in the same gap, has no level in the gap.", "At a charge of 0, it has 4 P at 2.37 to 2.40 Å, where In had 4 P at 2.55 Å."]}, "run_times": {"this_property": ["Our DFT code, r²SCAN single point (12 atoms, 36 k-points): 9 s on 4 vCPUs (Intel Xeon 6975P-C).", "Our DFT code, HSE06 single point (12 atoms, 36 k-points): 42 s on 16 vCPUs (AMD EPYC).", "Our DFT code, r²SCAN single point with band energies (12 atoms, 80 k-points, bands at 4 k-points): 13 s on 4 vCPUs (Intel Xeon Platinum 8375C).", "Our DFT code, r²SCAN DFPT Γ-point phonons, permittivity and Born charges with their ground state (12 atoms, 4×4×4 k-mesh, 6×6×6 k-mesh for the density and further k-points of its own for the field's response): 7 s on one H100 GPU.", "pydefect, finite-size charge corrections, 14 runs: 2 s each on 4 vCPUs, summing to 28 s.", "Its runs, timed or not, include those on the perfect crystal, and the semilocal search for the defect's structures."]}}